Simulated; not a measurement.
{"formula": "ZrTa2Fe3", "space_group": "P4/mmm", "property": "magnetic moments under pressure", "method": {"name": "r²SCAN, from cells of slightly less and more volume with the shape and atoms relaxed, at 0 K", "program": "dft", "known_error": "In our tests of r²SCAN on three strongly magnetic metals, the net moment's fall with pressure was within 12% of the measured one in two of them, but three times too small in YFe₂, and in 29 crystals whose d ln m/d ln V was 1 or more, another meta-GGA found no magnetic order in half, and typically differed by a factor of two in the rest."}, "notes": ["The values leave out spin–orbit coupling.", "The remaining notes are on the crystal's structure and ground state.", "r²SCAN puts the magnetic metals Cr, Fe and Co too low in energy beside many of their compounds, so one that has been made can seem unstable, most of all where that element is among its competing phases.", "r²SCAN can give a metal moments that are too large, or that the real one lacks, and can choose the wrong order."], "structure": {"cell": {"a": 3.085, "c": 9.452}, "sites": [["Zr", "1a", 0, 0, 0], ["Ta", "2g", 0, 0, 0.3379], ["Fe", "1d", 0.5, 0.5, 0.5], ["Fe", "2h", 0.5, 0.5, 0.1898]], "relaxed_in": "r²SCAN", "starting_structure": "a calculated one from the Alexandria database"}, "values": {"log_moment_slope_with_log_volume": 2.1, "hydrostatic_bulk_modulus_GPa": 180}, "ground_state": {"method": "r²SCAN", "program": "dft", "energy_above_hull_meV_per_atom": 83, "magnetic_order": "ferrimagnetic"}, "notes_on_the_results": {"notes": ["With 2% less and more volume (steps of 0.02 in ln V), and the shape and atoms relaxed, in the same magnetic order, the pressure changes by +3.78 and −3.44 GPa, which is a bulk modulus of 180 GPa. Each 1% of volume changes a by 0.34% and c by 0.32%.", "The integral of the spin density's size, which is 1.00 μB per atom, changes by −4.06% when squeezed and by +4.32% when stretched, so d ln m/d ln V is 2.10. The net moment changes by −0.011 and +0.011 μB per formula unit."]}, "run_times": {"this_property": ["r²SCAN relaxation in a fixed cell, 5 runs (6 atoms, 972 k-points, spin-polarised): from 8 s (2 steps) to 35 s (4 steps) on 16 vCPUs, summing to 86 s."]}}